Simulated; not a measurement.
{"formula": "Ni3Se4O10Cl2", "space_group": "C2/m", "property": "electronic permittivity and Born charges", "method": {"name": "HSE06 perturbation theory, with the ions held, on the structure from r²SCAN+U (U = 2.4 eV on Ni), in its magnetic order", "program": "dft", "known_error": "In our tests of HSE06 on 15 magnetic insulators, beside four in which it gave no value or didn't finish, the electronic permittivity was typically 6% from the measured one, and no crystal's mean error was much over 10%, except in two compounds of Eu, whose values were 20 and 51% too high."}, "notes": ["The indices and the reflectance, at normal incidence, hold well below the gap and above the vibrations, and the polarisability is by Clausius and Mossotti's relation. A single permittivity is a mean over directions, and the single index and the reflectance follow from the mean electronic permittivity. The principal indices are listed lowest first, and the birefringence is their spread.", "Tensors have x along a and y in the plane of a and b, and a Born tensor is that of the atom at its site's listed position, with a row for each direction of the field. An element's sites are numbered in the structure's order.", "The structure's stability wasn't tested in HSE06.", "The remaining notes are on the crystal's structure and ground state.", "In our tests on oxides of divalent Mn or Ni, the gap in r²SCAN with a U was mostly too narrow, by up to 1.8 eV.", "r²SCAN+U can choose the wrong magnetic order, or give one to a crystal that really has none."], "values": {"electronic_permittivity": 3.57, "refractive_index": 1.89, "principal_refractive_indices": [1.786, 1.901, 1.979], "birefringence": 0.192, "reflectance_below_the_gap": 0.095, "electronic_polarisability_Å3_per_formula_unit": 30.6, "electronic_permittivity_tensor": [[3.51, 0, 0.36], [0, 3.61, 0], [0.36, 0, 3.6]], "born_charges_e": [{"site": "Ni1", "mean": 2.32, "tensor": [[1.85, 0, 0.5], [0, 2.6, 0], [0.04, 0, 2.5]]}, {"site": "Ni2", "mean": 2.22, "tensor": [[2.1, 0, -0.49], [0, 2.52, 0], [0.16, 0, 2.05]]}, {"site": "Se", "mean": 2.95, "tensor": [[3.02, 0.08, 1.04], [0.44, 2.87, -0.07], [0.98, -0.75, 2.97]]}, {"site": "Cl", "mean": -1.05, "tensor": [[-0.84, 0, -0.02], [0, -1.2, 0], [-0.15, 0, -1.12]]}, {"site": "O1", "mean": -1.94, "tensor": [[-1.54, 0, -2.15], [0, -0.88, 0], [-0.99, 0, -3.4]]}, {"site": "O2", "mean": -1.69, "tensor": [[-2.44, -0.7, 0.35], [-1.03, -1.47, -0.13], [-0.31, -0.42, -1.17]]}, {"site": "O3", "mean": -1.46, "tensor": [[-0.91, -0.16, -0.18], [0.16, -2.27, -0.59], [-0.19, 0.16, -1.19]]}]}, "structure": {"cell": {"a": 7.263, "b": 13.847, "c": 5.771, "beta": 106.79}, "sites": [["Ni", "2a", 0, 0, 0], ["Ni", "4h", 0, 0.1272, 0.5], ["Se", "8j", 0.1517, 0.338, 0.7769], ["Cl", "4i", 0.2031, 0, 0.7438], ["O", "4h", 0, 0.3879, 0.5], ["O", "8j", 0.1405, 0.1095, 0.2345], ["O", "8j", 0.1854, 0.2236, 0.7109]], "relaxed_in": "r²SCAN+U (U = 2.4 eV on Ni)", "starting_structure": "a calculated one from the Materials Project"}, "ground_state": {"method": "r²SCAN+U", "program": "dft", "energy_above_hull_meV_per_atom": 0, "magnetic_order": "ferrimagnetic"}, "run_times": {"this_property": ["HSE06 single point (19 atoms, 12 k-points, spin-polarised): 29 s on 16 vCPUs (AMD EPYC).", "HSE06 DFPT permittivity and Born charges with their ground state (19 atoms, 12 k-points, further k-points of its own for the field's response, spin-polarised): 5.7 min on 16 vCPUs (AMD EPYC).", "Together these used 99 vCPU-minutes."]}}